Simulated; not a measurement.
{"material": "amorphous Si₈₇B₁₃ oxynitride with 28% N", "family": "silicate glasses and oxynitrides", "design": {"base": "Si", "second": "B", "second_percent": 13, "third": null, "third_percent": 0, "fourth": null, "fourth_percent": 0, "nitrogen": 28}, "nominal_atomic_percent": {"B": 4.82, "N": 17.62, "O": 45.31, "Si": 32.25}, "method": "One cell of this glass, which learned potentials quenched from the melt and DFT then relaxed. One cell's values scatter about the glass's. Springs kept the hot anions from pairing. So fast a quench leaves more disorder than a real glass has, and the composition may really crystallise or unmix. VASP then calculated the cells in r²SCAN+rVV10 at one k-point, without spin. A cell counts as relaxed if no force is over 0.15 eV/Å. A learned potential proposes how the ions follow a strain or a field, and directions in which it slides are pinned. That can leave one cell's modulus a fifth too high. The moduli are Voigt's averages, an upper bound. Neighbours are counted within 1.32 times the cation's usual distance to its three nearest anions, and their means are over the cations. The mean bond length averages each kind of bond's median. The formation energy is from the elements' crystals and molecules, whose runs had their own cutoff and k-meshes, with no correction. The electrons' responses are plain r²SCAN's. The spectrum is of independent electrons on a finer mesh, with the empty bands raised by HSE06's shift. Tauc's line is fitted where α is 30,000 to 200,000 per cm, and no gap is given where it ends well below the cells' lowest transitions. The index is at 633 nm, from ε∞ in a finite field, with that spectrum's dispersion.", "check_against_measurements": {"summary": "Against measurements on dense films and bulk glasses of oxides and oxynitrides, this method's mean error, and its root-mean-square error in a change, were: density 1% low and 5% (45 cases); Young's modulus 18% low and 21% (29 cases); index 1% high and 3% (34 cases); dielectric constant κ 3% low and 37% (76 cases); Tauc gap 13% low and 23% (31 cases, and 1 with no value). Over amorphous materials of all sorts, they were 1% high and 2% for 50 bond lengths, and 1% high and 13% for 53 coordination numbers. No formation energy or thermal conductivity was compared.", "properties": {"density": {"bar": "met", "least_change_taken_as_resolved": "12%"}, "Young's modulus": {"bar": "missed, with an error in a change of 21% (23% among films), against a bar of 11% and 64% for predicting no change", "least_change_taken_as_resolved": "26%"}, "refractive index": {"bar": "missed, with an error in a change of 4.1% among films, against a bar of 3.5% and 19% for predicting no change", "least_change_taken_as_resolved": "7%"}, "dielectric constant κ": {"bar": "missed, with an error in a change of 37% (45% among films), against a bar of 15% and 90% for predicting no change", "least_change_taken_as_resolved": "57%"}, "Tauc gap": {"bar": "missed, with an error in a change of 23%, against a bar of 9% and 39% for predicting no change", "least_change_taken_as_resolved": "26%"}, "mean bond length": {"bar": "missed, with an error in a change of 2.7% among films, against a bar of 2% and 22% for predicting no change", "least_change_taken_as_resolved": "4%"}, "mean coordination number": {"bar": "missed, with an error in a change of 13% (15% among films), against a bar of 10% and 69% for predicting no change", "least_change_taken_as_resolved": "17%"}}}, "caution": "Some of these results are doubtful; see the notes after them.", "atoms_in_the_cell": {"B": 5, "N": 17, "O": 44, "Si": 31}, "density_g_per_cm3": 2.295, "youngs_modulus_gpa": 82.86, "mean_coordination": 3.806, "mean_bond_length_angstrom": 1.633, "formation_energy_ev_per_atom": -2.266, "bulk_modulus_gpa": 48.212, "shear_modulus_gpa": 34.139, "failures": [], "structure_from_the_learned_potential": {"cubic_cell_side_angstrom": 11.058, "positions_angstrom": {"B": [[8.916, 1.125, 9.15], [2.196, 1.846, 10.383], [10.94, 7.619, 7.884], [7.629, 3.566, 7.006], [4.626, 7.862, 4.271]], "N": [[1.819, 2.434, 5.008], [1.347, 11.058, 3.242], [8.335, 4.661, 7.459], [9.342, 2.801, 0.85], [6.371, 4.725, 9.621], [3.546, 7.332, 3.475], [8.099, 8.052, 0.885], [6.887, 2.579, 6.657], [7.746, 5.195, 1.189], [10.136, 10.176, 1.839], [10.565, 6.443, 6.79], [8.178, 9.665, 3.255], [3.12, 6.911, 0.551], [2.683, 0.802, 9.486], [10.456, 5.434, 0.311], [8.585, 6.55, 9.51], [1.322, 8.516, 2.138]], "O": [[3.779, 9.142, 1.171], [4.592, 2.595, 5.184], [1.037, 2.607, 7.697], [1.115, 8.129, 7.273], [2.591, 9.1, 9.817], [4.673, 3.887, 7.512], [9.664, 1.418, 3.248], [10.502, 3.745, 6.086], [9.765, 2.185, 8.945], [5.094, 5.037, 0.944], [0.461, 10.487, 9.022], [4.541, 1.228, 7.386], [9.06, 11.049, 8.431], [5.199, 10.753, 9.42], [0.362, 8.002, 4.664], [9.644, 9.143, 10.258], [6.518, 6.619, 7.584], [10.65, 4.552, 8.726], [1.324, 10.692, 0.455], [2.083, 6.269, 5.635], [4.898, 7.314, 5.513], [11.035, 1.067, 5.666], [4.837, 2.409, 9.633], [0.779, 2.598, 2.143], [7.8, 0.708, 1.608], [7.95, 1.221, 10.099], [9.86, 4.21, 2.762], [2.844, 1.983, 0.49], [1.061, 2.637, 10.223], [3.335, 2.438, 2.881], [5.456, 8.869, 3.785], [3.645, 4.767, 9.875], [0.136, 7.07, 9.199], [6.645, 2.879, 0.604], [7.222, 7.118, 3.243], [7.249, 8.98, 9.449], [3.349, 4.64, 4.159], [9.92, 7.454, 2.608], [4.965, 8.135, 9.922], [1.242, 6.065, 3.171], [5.531, 9.015, 7.461], [9.915, 8.639, 7.79], [7.286, 8.321, 5.581], [2.544, 4.425, 1.277]], "Si": [[2.326, 2.885, 1.709], [7.413, 5.69, 8.585], [8.914, 0.083, 2.612], [7.058, 8.631, 4.007], [5.728, 9.277, 9.042], [6.46, 4.454, 0.297], [2.589, 6.033, 4.128], [3.627, 8.33, 10.783], [4.856, 3.963, 9.116], [10.061, 9.836, 8.822], [3.295, 3.043, 4.37], [7.935, 1.906, 0.511], [0.552, 2.546, 6.167], [1.767, 10.475, 9.958], [0.813, 7.203, 6.011], [10.021, 4.936, 7.096], [0.107, 2.941, 8.975], [10.232, 2.667, 2.333], [1.075, 0.97, 4.445], [10.255, 5.964, 9.86], [5.209, 2.542, 6.671], [0.832, 10.175, 1.926], [6.078, 7.791, 6.555], [0.422, 7.477, 3.136], [7.669, 6.724, 1.779], [3.557, 5.296, 0.374], [9.407, 4.542, 1.172], [2.943, 7.956, 1.966], [9.169, 8.814, 2.062], [8.377, 8.136, 10.218], [4.316, 0.993, 8.983]]}}, "structure_relaxed_by_dft": {"cubic_cell_side_angstrom": 11.054, "positions_angstrom": {"B": [[8.894, 1.144, 9.134], [2.182, 1.845, 10.384], [10.938, 7.632, 7.882], [7.636, 3.543, 7.033], [4.628, 7.849, 4.26]], "N": [[1.839, 2.42, 5.009], [1.387, 11.034, 3.24], [8.335, 4.655, 7.458], [9.339, 2.798, 0.852], [6.377, 4.716, 9.619], [3.547, 7.323, 3.466], [8.088, 8.05, 0.879], [6.878, 2.548, 6.745], [7.761, 5.192, 1.18], [10.142, 10.167, 1.856], [10.559, 6.441, 6.789], [8.178, 9.659, 3.259], [3.114, 6.907, 0.546], [2.674, 0.802, 9.493], [10.477, 5.428, 0.301], [8.589, 6.557, 9.5], [1.312, 8.498, 2.126]], "O": [[3.767, 9.142, 1.163], [4.62, 2.593, 5.188], [1.033, 2.603, 7.699], [1.114, 8.146, 7.252], [2.576, 9.096, 9.806], [4.659, 3.883, 7.512], [9.683, 1.413, 3.243], [10.506, 3.738, 6.08], [9.739, 2.213, 8.927], [5.105, 5.06, 0.946], [0.445, 10.509, 9.018], [4.508, 1.226, 7.387], [9.046, 0.013, 8.404], [5.191, 10.748, 9.413], [0.335, 7.983, 4.643], [9.626, 9.169, 10.242], [6.508, 6.605, 7.584], [10.648, 4.566, 8.714], [1.309, 10.689, 0.453], [2.071, 6.268, 5.629], [4.895, 7.291, 5.504], [11.033, 1.069, 5.65], [4.834, 2.407, 9.636], [0.793, 2.588, 2.168], [7.808, 0.7, 1.609], [7.941, 1.229, 10.097], [9.881, 4.216, 2.751], [2.833, 1.983, 0.494], [1.038, 2.63, 10.223], [3.355, 2.44, 2.889], [5.453, 8.863, 3.784], [3.648, 4.766, 9.876], [0.144, 7.089, 9.201], [6.639, 2.878, 0.62], [7.234, 7.12, 3.243], [7.239, 8.981, 9.43], [3.362, 4.641, 4.18], [9.905, 7.436, 2.579], [4.955, 8.13, 9.916], [1.246, 6.05, 3.159], [5.51, 9.003, 7.45], [9.909, 8.649, 7.778], [7.28, 8.313, 5.589], [2.559, 4.42, 1.288]], "Si": [[2.336, 2.882, 1.723], [7.415, 5.686, 8.586], [8.919, 0.077, 2.618], [7.056, 8.63, 4.012], [5.715, 9.272, 9.031], [6.467, 4.453, 0.305], [2.588, 6.03, 4.124], [3.614, 8.322, 10.772], [4.857, 3.962, 9.116], [10.044, 9.855, 8.804], [3.32, 3.042, 4.377], [7.928, 1.903, 0.519], [0.566, 2.542, 6.164], [1.753, 10.474, 9.954], [0.801, 7.206, 5.998], [10.013, 4.934, 7.082], [0.094, 2.952, 8.973], [10.236, 2.667, 2.325], [1.086, 0.959, 4.43], [10.259, 5.977, 9.855], [5.206, 2.533, 6.689], [0.839, 10.163, 1.929], [6.066, 7.775, 6.552], [0.41, 7.454, 3.114], [7.676, 6.717, 1.778], [3.562, 5.296, 0.377], [9.42, 4.539, 1.158], [2.936, 7.953, 1.962], [9.161, 8.812, 2.052], [8.367, 8.147, 10.212], [4.302, 0.993, 8.99]]}}, "notes_on_the_results": {"known_limit": "Over the 6 cells of amorphous Si₈₇B₁₃ oxynitride with 28% N, 3 of the 28 B atoms have only two neighbours. The learned potential's fast quench often leaves such atoms, so boron's coordination here, and the properties that depend on it, needn't be a real glass's."}, "run_times": ["melt and quench on the learned potential PET-MAD-S 1.6 (with VASP's single points, to correct its pressure), 6 runs (97 to 100 atoms): 3,587 to 6,885 s each on 4 vCPUs (AMD EPYC).", "r²SCAN+rVV10 relaxation in VASP, 6 runs (97 to 100 atoms): 140 to 792 s each on 16 vCPUs (AMD EPYC, Intel Xeon).", "r²SCAN response to a field in VASP, 4 runs (97 to 100 atoms): 593 to 1,117 s each on 16 vCPUs (AMD EPYC, Intel Xeon).", "r²SCAN response to a field in VASP (again, by damped steps, as the Born charges had missed their sum rule), 2 runs (97 atoms): 839 to 983 s each on 16 vCPUs (AMD EPYC, Intel Xeon).", "r²SCAN+rVV10 force constants in VASP, 4 runs (97 to 100 atoms): 400 to 766 s each on 16 vCPUs (AMD EPYC).", "r²SCAN+rVV10 elastic constants in VASP, 6 runs (97 to 100 atoms): 524 to 1,467 s each on 16 vCPUs (AMD EPYC, Intel Xeon).", "HSE06 levels in VASP, 4 runs (97 to 100 atoms): 55 to 222 s each on 16 vCPUs (AMD EPYC, Intel Xeon).", "r²SCAN optical spectrum in VASP, 4 runs (97 to 100 atoms): 308 to 654 s each on 16 vCPUs (AMD EPYC, Intel Xeon)."]}